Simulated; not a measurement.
{"formula": "Ge4Te3Se", "space_group": "P2/c", "property": "Seebeck coefficient against doping and temperature", "of": {"carriers": "holes"}, "method": {"name": "Boltzmann equation at a constant relaxation time, on HSE06's bands with spin–orbit coupling, as our own script fitted them to its levels and r²SCAN's", "program": "The DFT code and BoltzTraP2 26.3.1", "known_error": "In our tests on 16 doped crystals with gaps under 1 eV in r²SCAN, it missed 66 measured coefficients by 20 μV/K in the median, and nine in ten by under 70."}, "notes": ["BoltzTraP2 interpolated the bands from 809 k-points that symmetry leaves distinct, and misses further points near the edges by about 14 meV.", "The undoped values hang on the gap, and the coefficient above all on the assumption that electrons and holes have the same relaxation time. At 300 K they hold only for a perfect crystal, since a real one's defects can outnumber so few carriers. At 300 K the coefficient can be tens of μV/K off, since the sums count no state over 18 kT from the Fermi level.", "Each mass is that of one parabolic band with as many holes and the same conductivity or Seebeck coefficient. Those are of the holes alone, and count the undoped crystal's own among them.", "The values without an axis are for grains of all orientations side by side. In so low a symmetry the axes are the conductivity's principal ones, which are found anew at each doping and temperature.", "While one sign of carrier conducts, the coefficient depends on how the relaxation time changes with energy, and not on its length. The second set of values has scattering in proportion to the density of states, which in doped crystals missed measurements by more, nearly always falling short, and sometimes had the wrong sign.", "Doping only moves the Fermi level in the static crystal's bands, which is crude at 10²¹ per cm³. Phonon drag and polarons are left out, and whether the crystal can be so doped or so heated isn't calculated."], "caution": "Some of these results are doubtful; see the notes after them.", "values": {"seebeck_coefficient_microvolt_per_K": null}, "structure": {"cell": {"a": 7.178, "b": 8.523, "c": 7.197, "beta": 109.95}, "sites": [["Ge", "4g", 0.2473, 0.1483, 0.4917], ["Ge", "4g", 0.2679, 0.3413, 0.0157], ["Te", "2e", 0, 0.3722, 0.25], ["Te", "2e", 0, 0.8774, 0.25], ["Te", "2f", 0.5, 0.6231, 0.25], ["Se", "2f", 0.5, 0.1377, 0.25]], "relaxed_in": "r²SCAN+rVV10", "starting_structure": "a calculated one from the Alexandria database"}, "ground_state": {"method": "r²SCAN+rVV10", "program": "dft", "energy_above_hull_meV_per_atom": 60, "magnetic_order": "none"}, "notes_on_the_results": {"notes": ["The interpolation misses further points near the edges by about 14 meV, which is more than our check allows. So the figures are only a guide, and aren't counted as this crystal's values.", "The bands are r²SCAN's, corrected by a fit to HSE06's own levels at 48 k-points. Near the edges the fit misses a point that is left out of it by about 11 meV, on average.", "The bands have a gap of 0.56 eV, against a gap of 0.31 eV in r²SCAN with spin–orbit coupling. HSE06 was made self-consistent on a thin k-mesh, which can widen a narrow gap by about 0.05 eV.", "Within 0.3 eV of their top, the valence bands have maxima at a point near k = (0.42, 0, −0.4) (2 valleys), at Γ (one valley, 0.15 eV lower), at a point near k = (0.25, 0.5, −0.48) (2 valleys, 0.16 eV lower), at a point near k = (0.05, 0.25, −0.05) (2 valleys, 0.19 eV lower) and further off at other points. Here k is in the reciprocal axes of the conventional cell. Near the conduction band's bottom the fit misses one of HSE06's own levels by 34 meV. Valleys with a barrier of under 15 meV between them count as one.", "The undoped crystal's own electrons and holes change the coefficient by 10 μV/K or more up to 10¹⁸ per cm³ at 600 K and up to 10¹⁹ at 900 K, and the second set's often at heavier doping and lower temperature too. Those values hang on the gap, and on giving electrons and holes the same relaxation time.", "The highest power factor is sought among the dopings of 10¹⁷ to 10²¹ per cm³ that give the coefficient the carriers' own sign, and leave the Fermi level within 0.5 eV of the gap. At 300 K its coefficient is under 100 μV/K in size, so the carriers' own conduction of heat would leave a poor thermoelectric.", "The remaining notes are on the crystal's structure and ground state.", "In r²SCAN+rVV10, a gap as narrow as this crystal's is often half the real one, or less."]}, "run_times": {"this_property": ["r²SCAN single point, 2 runs (16 atoms): 7 s (24 k-points) and 43 s (120 k-points) on 4 vCPUs.", "r²SCAN single point with band energies, 3 runs (16 atoms, 60 k-points): from 15 s (bands at 120 k-points) to 60 s (bands at 101 k-points) on 16 vCPUs, summing to 1.9 min.", "r²SCAN single point with band energies (16 atoms, 60 k-points, bands at 55 k-points): 3 s on one H100 GPU.", "r²SCAN single point with band energies (16 atoms, 60 k-points, bands at 25 k-points): 30 s on 4 vCPUs (Intel Xeon 6975P-C).", "r²SCAN+SOC single point with band energies, 21 runs (16 atoms, 48 k-points): from 29 s (bands at 6 k-points) to 90 s (bands at 54 k-points) on 16 vCPUs (AMD EPYC), summing to 23 min.", "Gaussian-process model of a hybrid's correction to the bands, 4 runs: 5 to 6 s each on 4 vCPUs (AMD EPYC), summing to 21 s.", "HSE06+SOC single point with band energies, 6 runs (16 atoms, 8 k-points, light settings): from 2.1 min (bands at 6 k-points) to 3.3 min (bands at 9 k-points) on 32 vCPUs, summing to 15 min.", "BoltzTraP2, band interpolation and Boltzmann transport (16 atoms, 16 bands, 809 irreducible k-points): 33 s on 4 vCPUs (AMD EPYC).", "BoltzTraP2, band interpolation and search for valleys (16 atoms, 16 bands, 809 irreducible k-points): 27 s on 4 vCPUs (AMD EPYC).", "Together these used 15 vCPU-hours and 3 s of an H100."]}}